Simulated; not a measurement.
{"fragment": "CHCCCH2CHC", "formula": "C6H4", "face": "Rh(211)", "about": "Part of a network of reactions for the thermal atomic layer deposition of Rh on itself. The slab was cut from the crystal at rev-vdW-DF2's lattice (a = 3.811 Å), and is 8.4 Å thick, with its lowest 50% of atoms held. It has (111) terraces three atoms wide, between (100) steps. In rev-vdW-DF2's tests of this slab with Cl, CO and an adatom, a finer k-mesh than the energies' moved an energy of adsorption by up to 0.02 eV (1.3%), a wider cell (where the site was the same) by 0.006 eV (0.4%), and more held layers by 0.03 eV (1.7%), where the percentages are of those energies' mean size. The clean slab has no moment in rev-vdW-DF2, but r²SCAN+rVV10 has a magnetic state that is 2 meV an atom lower, which isn't used.", "method": "Plane-wave PAW DFT. rev-vdW-DF2 made the structures and vibrations, from starts that learned potentials proposed, and r²SCAN+rVV10, optB88-vdW and RPBE are single points on those structures. optB88-vdW is close kin to rev-vdW-DF2, so their agreement shows little, and RPBE has no dispersion, so it binds large fragments too weakly. A star marks what is adsorbed. Each fragment is alone in its cell on a clean face, where a film that grows is crowded and rough. Energies are electronic, with no zero-point energy unless they say so. The slab is Rh72, with its lowest 36 atoms held, in a cell of 1.07 nm² by 25 Å, with a dipole correction. Its k-mesh is 2×2 shifted for structures and 3×3 for energies, which are extrapolated from a Gaussian smearing of 0.2 eV. Each energy had a search for lower electronic states. rev-vdW-DF2's also tested for a magnet, and the other methods have spin only where it found one. Free molecules and solids were relaxed in rev-vdW-DF2 too, in cells and meshes of their own, and each method has one cutoff for them and the slab. Atoms count as bonded within 1.22 times the sum of their covalent radii plus 0.1 Å, and hollows of different stacking aren't told apart. Wavenumbers are with the slab held still, so by the reduced mass the stretch of a bond to one of its atoms is too low, by up to about half where that atom is much the lighter.", "search": "The learned potential PET-MAD relaxed 112 starts, which were made by docking it at random sites. It then tried 96 changes to the lowest. Another learned potential relaxed 144 more starts. DFT relaxed 5 of the proposed structures.", "known_errors": ["Against 9 binding energies of H, O and small molecules on Ru, Rh and Ir, derived from measurements, the mean absolute error was 0.33 eV (29% of the mean size) in rev-vdW-DF2, 0.49 (43%) in r²SCAN+rVV10, 0.33 (29%) in optB88-vdW and 0.29 (25%) in RPBE. In rev-vdW-DF2, all of them were too strong. RPBE's error is mostly that of NH₃ and two alkanes, which it binds too weakly or not at all. In rev-vdW-DF2, 7 differences between them of over 0.2 eV (0.61 on average) were 25% off, and 100% had the right sign. So rev-vdW-DF2 missed our pass mark (0.2 eV and 25%, with differences under 50% off and 85% right in sign). Trends between faces are barely tested. No measured case had a halogen, a precursor or a large ligand, or was on Mo or a compound.", "A random 75 early fragments were searched again, about three times as hard and from another seed. In rev-vdW-DF2 that found a state over 0.1 eV lower (3% of a mean formation energy) in 6 of them, by at most 0.8 eV. The larger ones among them had had about 50 to 65 starts on PET-MAD, where later ones have 112."], "first_starts_that_became_something_else_on_PET-MAD": {"cyclo[C(CCH)CH(C)CH2]*": 2, "cyclo[CCCH2CHCCH]*": 1, "cyclo[CCCH2CCCH]* + H*": 1}, "formation_energy_eV": {"reaction": "6 CH4(g) → CHCCCH2CHC* + 10 H2(g)", "rev-vdW-DF2": 5.4, "r²SCAN+rVV10": 5.97, "optB88-vdW": 5.6, "RPBE": 7.58, "range": "2.18 eV, 36% of their mean size (0.57 eV without RPBE)", "signs": "agree"}, "in_rev-vdW-DF2": {"bonded": "C to 3 Rh; C to 1 Rh; C to 2 Rh (×3)", "bonds_to_the_slab_Å": {"C1–Rh(s)": [1.92, 2.02, 2.04], "C2–Rh(s)": [2.28], "C7–Rh(s)": [2.06, 2.14], "C8–Rh(s)": [2.01, 2.41], "C9–Rh(s)": [2.05, 2.08]}, "own_bonds_Å": {"C1–C2": 1.4, "C2–C4": 1.51, "C4–C7": 1.51, "C7–C8": 1.41, "C8–C9": 1.42}, "bader_charge_e": -0.78, "bader_charges_e": {"C1": -0.34, "C2": -0.07, "C4": 0.07, "C7": -0.17, "C8": -0.2, "C9": -0.23}, "work_function_eV": {"clean": 5.15, "with_it": 4.57}, "d_band_centre_of_the_bonded_atoms_when_clean_eV": -1.71, "largest_move_of_a_slab_atom_Å": 0.24, "wavenumbers_cm-1": "168 217 250 275 321 345 361 438 454 468 505 635 668 703 755 884 886 958 1040 1062 1110 1143 1231 1354 1379 1393 2867 2928 2934 3047", "poses_and_their_eV_above_it_on_the_structures_mesh": [["C to 3 Rh; C to 1 Rh; C to 2 Rh (×3)", 0.0], ["C to 3 Rh; C to 1 Rh; C to 2 Rh (×3)", 0.15], ["C to 3 Rh (×2); C to 1 Rh; C to 2 Rh (×2)", 0.29], ["C to 3 Rh (×2); C to 1 Rh; C to 2 Rh (×2)", 0.54]], "structure_Å": "C1 0.00 0.00 1.01; C2 -0.75 0.58 2.04; H3 -0.28 1.10 2.87; C4 -2.12 -0.03 2.20; H5 -2.08 -0.87 2.92; H6 -2.87 0.69 2.59; C7 -2.55 -0.54 0.84; C8 -3.74 -1.17 0.45; C9 -4.91 -1.71 1.05; H10 -5.02 -1.68 2.15; Rh(s) -0.93 -0.97 -0.50; Rh(s) -0.52 1.74 0.09; Rh(s) 1.68 -0.11 0.08; Rh(s) -2.96 0.83 -0.64; Rh(s) -3.31 -1.80 -1.41; Rh(s) -6.71 -1.78 0.07; Rh(s) -4.70 -3.53 0.06"}, "run_times": ["a search for a fragment's poses with the learned potential PET-MAD (82 atoms): 711 s on 16 vCPUs (AMD EPYC).", "relaxations with a learned potential, and not DFT (82 atoms): 26 s on one shared H100.", "rev-vdW-DF2 relaxation of a slab, 6 runs (72 to 82 atoms): 34 to 240 s each on 16 vCPUs (AMD EPYC, Intel Xeon).", "rev-vdW-DF2 single point on a slab, with a search for lower electronic states, 3 runs (72 to 82 atoms): 25 to 363 s each on 16 vCPUs (AMD EPYC).", "r²SCAN+rVV10 single point on a slab, with a search for lower electronic states, 2 runs (72 to 82 atoms): 122 to 423 s each on 16 vCPUs (AMD EPYC, Intel Xeon).", "optB88-vdW single point on a slab, with a search for lower electronic states, 2 runs (72 to 82 atoms): 38 to 71 s each on 16 vCPUs (AMD EPYC).", "RPBE single point on a slab, with a search for lower electronic states, 2 runs (72 to 82 atoms): 29 to 41 s each on 16 vCPUs (AMD EPYC).", "rev-vdW-DF2 force constants of an adsorbate by finite differences in the DFT code, 2 runs (82 atoms): 1,455 to 3,072 s each on 16 vCPUs (Intel Xeon)."]}